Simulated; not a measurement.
{"formula": "PdPt", "space_group": "I4_1/amd", "property": "magnetic ground state among collinear orders", "method": {"name": "r²SCAN", "program": "dft", "known_error": "On metals with no moment on V to Ni or in an f shell in our tests, it told rightly whether a magnet has a net moment or is an antiferromagnet in 4 of 7, gave moments to 7 of 18 that have no magnetic order, and made weak magnets' moments several times too large. Its competing phases and elements may have used any of our builds. Put on one zero, their energies agreed within 0.13 meV per atom in nine of ten, but about one magnetic run in fifty ended in another state."}, "notes": ["The moments are spins alone, and a site's is that within a sphere whose radius is about 0.4 of its atom's shortest bond.", "The values with spin–orbit coupling rest on a further run, with no atom moved and the spins started along c. All the others leave it out.", "The magnetic orders were compared without spin–orbit coupling, which is strong on Pt, and can change which is lowest."], "caution": "Some of these results are doubtful; see the notes after them.", "structure": {"origin_choice": 2, "cell": {"a": 3.933, "c": 7.817}, "sites": [["Pd", "4a", 0, 0.75, 0.125], ["Pt", "4b", 0, 0.25, 0.375]], "relaxed_in": "r²SCAN", "starting_structure": "a calculated one from the Alexandria database"}, "values": {"magnetic_order": "ferromagnetic", "kind_of_order_is_decided_in_this_method": true, "net_moment_μB_per_formula_unit": 0.93, "magnetisation_T": 0.36, "site_moments_μB": {"Pd": 0.4, "Pt": 0.56}, "spin_polarisation_at_fermi_level_percent": -40, "with_spin_orbit": {"sizes_of_spin_moments_μB": {"Pd": 0.21, "Pt": 0.3}, "net_spin_moment_μB_per_formula_unit": 0.49}, "without_it_on_the_same_k_points": {"sizes_of_spin_moments_μB": {"Pd": 0.37, "Pt": 0.53}, "net_spin_moment_μB_per_formula_unit": 0.87}, "list_of_orders": [{"order": "parallel spins", "energy_meV_per_magnetic_atom": 0}, {"order": "no moments", "energy_meV_per_magnetic_atom": 8.5}]}, "ground_state": {"method": "r²SCAN", "program": "dft", "energy_above_hull_meV_per_atom": 9}, "notes_on_the_results": {"notes": ["By their coarse meshes of k-points, the list's energies can be several meV off.", "The polarisation is averaged over about 0.1 eV, and is negative since it favours the minority spin.", "The crystal lies 9 meV per atom above another structure of this formula, one from the Materials Project in space group R-3m.", "DFT often gives a metal weak moments that the real one lacks, so this one's may not be real.", "This is the lowest state found from 16 collinear starts. The list's distances and energies, per Pd or Pt atom, are from rougher runs with fewer k-points, on the structure relaxed from parallel spins. With the two compared states relaxed and with the full k-points, the best other state lies 10.9 meV per Pd or Pt atom higher.", "Spin–orbit coupling takes the ground state's density of states at the Fermi level from 1.14 to 1.48 per eV per atom. So large a change may come from a sharp peak, and is then unreliable."]}}